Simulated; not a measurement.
{"property": "energy of a planar fault", "host": "InP", "host_structure": "zinc-blende", "fault": "coherent twin boundary on (1 1 1)", "condition": "10×10²⁰ free holes per cm³", "series": ["The coherent twin boundary on (1 1 1) in zinc-blende InP, by free carriers"], "definition": "The energy is the excess over the perfect crystal, for each unit of the fault's area. The twin is a rotated one, which keeps the crystal's polarity. The carriers have a uniform background of opposite charge in place of dopants, in the neutral crystal's lattice. The smearing weakens their binding, and a deep level can draw only on the carriers of this short cell.", "method": "r²SCAN, with plane waves and PAW, in a periodic cell of 40 atoms with no vacuum, and two boundaries in its 68 Å. The stacking defines the structure, so none was searched for. The atoms and the cell relaxed along the normal, keeping the threefold symmetry. The plane waves faded out smoothly about a cutoff of 360 eV, with Gaussian smearing of 0.1 eV, and energies are taken to zero width. It was relaxed on 12×12×1 k-points, and its energy is on 24×24×2. The DFT code's search for lower electronic states ran on each final structure, and included magnetic ones. HSE06, PBEsol and LDA repeated it as single points on r²SCAN's structures, at 300, 300 and 300 eV. The structures were scaled by 0.995 for PBEsol and 0.987 for LDA, which brings the pure host to that functional's own volume. HSE06 took the coarser mesh, and its energies add r²SCAN's change from that to the finer one. There is no spin–orbit coupling, and no vibration or temperature. Neighbours are listed out to 3.12 Å, or to 1.22 times the nearest one's distance if that is more.", "known_errors": "Against measured intrinsic, I2 and single Shockley faults in 20 semiconductors, the median error was 10% (6 mJ/m²) in r²SCAN, 11% in HSE06, 18% in PBEsol and 29% in LDA. r²SCAN missed by a factor of 1.7 to 4.6 in ZnO, where it was low, and in GaN, InN, BeO, ZnS and ZnSe, where it was high. Other stackings' energies weren't checked. Cells half as long again moved 14 faults' energies by 1.2 mJ/m² (0.5%) on average, and at most by 9 (2.5%). The effect of strain or of carriers hasn't been checked against measurements.", "fault_energy_mJ_per_m2": {"r2SCAN": 9.8, "HSE06": 8.3, "PBEsol": 9.5, "LDA": 11.1}, "agreement": "The methods agree on the sign. They span 2.8, or 29% of their mean size.", "at_the_fault_r2SCAN": {"energy_for_each_cell_of_the_plane_meV": 9.2, "area_of_that_cell_ang2": 15.11, "on_the_coarser_mesh_mJ_per_m2": 10.7, "expansion_along_the_normal_ang": 0.012, "layers_by_cubic_or_hexagonal_stacking": "ccccchccccccccchcccc", "nearest_inequivalent_atoms": [{"element": "In", "height_ang": -4.7, "stacking": "cubic", "neighbours_ang": "4 P at 2.558", "bader_charge_e": 0.99}, {"element": "P", "height_ang": -2.14, "stacking": "cubic", "neighbours_ang": "4 In at 2.558", "bader_charge_e": -0.94}, {"element": "In", "height_ang": -1.28, "stacking": "hexagonal", "neighbours_ang": "3 P at 2.559, 1 P at 2.565", "bader_charge_e": 0.99}, {"element": "P", "height_ang": 1.28, "stacking": "hexagonal", "neighbours_ang": "3 In at 2.558, 1 In at 2.565", "bader_charge_e": -0.94}, {"element": "In", "height_ang": 2.14, "stacking": "cubic", "neighbours_ang": "4 P at 2.558", "bader_charge_e": 0.99}, {"element": "P", "height_ang": 4.69, "stacking": "cubic", "neighbours_ang": "4 In at 2.558", "bader_charge_e": -0.94}]}, "perfect_crystal_r2SCAN": {"space_group": "F-43m (216)", "unstrained_cell_to_which_the_indices_refer": {"a_ang": 5.907, "b_ang": 5.907, "c_ang": 5.907, "alpha": 90.0, "beta": 90.0, "gamma": 90.0}, "bulk_modulus_at_fixed_shape_and_sites_GPa": 68, "unstrained_gap_eV": 1.03, "atoms": [{"element": "P", "neighbours_ang": "4 In at 2.558", "bader_charge_e": -0.94}, {"element": "In", "neighbours_ang": "4 P at 2.558", "bader_charge_e": 0.99}]}, "structure_r2SCAN": {"space_group": "P6_3mc (186)", "cell_ang": [[4.177, 0.0, 0.0], [2.088, 3.617, 0.0], [0.0, 0.0, 68.231]], "atoms_ang": ["In 0.000 0.000 -0.012", "P 0.000 0.000 2.546", "In 4.177 2.411 3.399", "P 4.177 2.411 5.957", "In 2.088 1.206 6.809", "P 2.088 1.206 9.367", "In 0.000 0.000 10.220", "P 0.000 0.000 12.778", "In 4.177 2.411 13.630", "P 4.177 2.411 16.187", "In 2.088 1.206 17.045", "P 2.088 1.206 19.610", "In 4.177 2.411 20.463", "P 4.177 2.411 23.020", "In 0.000 0.000 23.873", "P 0.000 0.000 26.430", "In 2.088 1.206 27.283", "P 2.088 1.206 29.841", "In 4.177 2.411 30.694", "P 4.177 2.411 33.251", "In 0.000 0.000 34.104", "P 0.000 0.000 36.662", "In 2.088 1.206 37.514", "P 2.088 1.206 40.072", "In 4.177 2.411 40.925", "P 4.177 2.411 43.482", "In 0.000 0.000 44.335", "P 0.000 0.000 46.893", "In 2.088 1.206 47.745", "P 2.088 1.206 50.303", "In 4.177 2.411 51.160", "P 4.177 2.411 53.725", "In 2.088 1.206 54.578", "P 2.088 1.206 57.135", "In 0.000 0.000 57.988", "P 0.000 0.000 60.546", "In 4.177 2.411 61.399", "P 4.177 2.411 63.957", "In 2.088 1.206 64.809", "P 2.088 1.206 67.367"]}, "notes_on_the_results": {"doubts": ["In HSE06 the DFT code warned of excitonic_instability. That is a numerical caution on a cell with little or no gap, and not a finding."]}, "run_times": ["r²SCAN relaxation of the perfect crystal, in the DFT code (2 atoms): 7 s on 8 vCPUs (AMD EPYC).", "r²SCAN relaxation of a fault, with single points of it and of the perfect crystal, in the DFT code, in which at least one calculation stopped for want of memory (40 atoms): 2,134 s on 16 vCPUs (Intel Xeon).", "HSE06 single points on r²SCAN's structures, in the DFT code (40 atoms): 1,206 s on 32 vCPUs (Intel Xeon).", "PBEsol search for the perfect crystal's volume, in the DFT code (2 atoms): 4 s on 8 vCPUs (AMD EPYC).", "PBEsol single points on r²SCAN's structures, in the DFT code (40 atoms): 1,358 s on 16 vCPUs (Intel Xeon).", "LDA search for the perfect crystal's volume, in the DFT code (2 atoms): 4 s on 8 vCPUs (AMD EPYC).", "LDA single points on r²SCAN's structures, in the DFT code (40 atoms): 327 s on 32 vCPUs (Intel Xeon)."]}